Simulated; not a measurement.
{"formula": "YCuAl3", "space_group": "Pnma", "property": "relaxed structure and formation energy", "method": {"name": "r²SCAN", "program": "dft", "known_error": "On alloys and other crystals with few anions or none in our tests, it missed measured formation enthalpies by 0.05 eV per atom and volumes by 1.5% on average. Its competing phases and elements may have used any of our builds. Put on one zero, their energies agreed within 0.13 meV per atom in nine of ten, but about one magnetic run in fifty ended in another state."}, "notes": ["A learned potential took the relaxation's first steps, and DFT finished it. No distortion of lower symmetry was looked for, except any that an order of spins or orbitals brings, so the crystal may be unstable against one.", "The hull is built from a list of measured and predicted phases of these elements, in the same method. Most of those were relaxed by a learned potential and then loosely by DFT, which in a few left the potential's cell as it was.", "In our tests the cohesive energies of 22 transition metals missed by 0.4 eV per atom on average, and a compound carries its elements' errors in proportion.", "The states at the Fermi level are averaged over about 0.1 eV.", "A label such as Al1 counts that element's sites, in the structure's order.", "The formation energy is relative to hcp Y (ferromagnetic in r²SCAN, unlike the real metal; the moments lower that metal by about 40 meV per Y atom), fcc Cu and fcc Al."], "values": {"formation_energy_eV_per_atom": -0.458, "energy_above_hull_meV_per_atom": 29, "cohesive_energy_eV_per_atom": 4.22, "band_gap_eV": 0.0, "states_at_fermi_level_per_eV_per_atom": 0.27, "unenhanced_sommerfeld_coefficient_mJ_per_K2_per_mol_of_atoms": 0.64, "density_g_per_cm3": 4.36, "volume_Å3_per_atom": 17.8, "magnetic_order": "none", "dimensions_of_bonding": 3, "is_polar": false, "nearest_neighbours_Å": {"Cu–Al": 2.4, "Y–Cu": 3.06}, "neighbours": {"Y": "2 Cu at 3.06 Å, 11 Al at 3.07 to 3.54 Å and 2 Y at 3.58 Å", "Cu": "7 Al at 2.40 to 2.55 Å and 2 Y at 3.06 Å", "Al1": "3 Cu (1 at 2.47 and 2 at 2.52 Å), 6 Al at 2.66 to 2.95 Å and 3 Y (2 at 3.09 and 1 at 3.29 Å) [distorted cuboctahedron]", "Al2": "2 Cu at 2.55 Å, 6 Al at 2.66 to 2.95 Å and 4 Y (2 at 3.07, 1 at 3.38 and 1 at 3.54 Å)", "Al3": "2 Cu at 2.40 and 2.44 Å (159° apart), 6 Al (2 at 2.91, 2 at 2.93 and 2 at 2.95 Å) and 4 Y (2 at 3.13, 1 at 3.31 and 1 at 3.47 Å) [distorted cuboctahedron]"}, "lowest_mixture_of_other_formulas": [{"formula": "Y3Cu2Al7", "space_group": "R-3m", "share_of_atoms": 0.533, "formation_energy_eV_per_atom": -0.539, "structure_is_from": "the Materials Project"}, {"formula": "YCu5Al7", "space_group": "Imm2", "share_of_atoms": 0.289, "formation_energy_eV_per_atom": -0.376, "structure_is_from": "the Materials Project"}, {"formula": "YAl3", "space_group": "P6_3/mmc", "share_of_atoms": 0.178, "formation_energy_eV_per_atom": -0.468, "structure_is_from": "the Materials Project"}], "energy_above_that_mixture_meV_per_atom": 21}, "structure": {"cell": {"a": 8.25, "b": 4.04, "c": 10.68}, "sites": [["Y", "4c", 0.1792, 0.25, 0.0026], ["Cu", "4c", 0.1101, 0.25, 0.3614], ["Al", "4c", 0.0604, 0.25, 0.5893], ["Al", "4c", 0.3579, 0.25, 0.7173], ["Al", "4c", 0.388, 0.25, 0.2844]], "relaxed_in": "r²SCAN", "before_relaxation": {"source": "a calculated one from the Alexandria database", "space_group": "Pnma", "cell": {"a": 8.269, "b": 4.078, "c": 10.735}, "sites": [["Y", "4c", 0.1793, 0.25, 0.0035], ["Cu", "4c", 0.1085, 0.25, 0.3615], ["Al", "4c", 0.0618, 0.25, 0.5896], ["Al", "4c", 0.3575, 0.25, 0.7165], ["Al", "4c", 0.3883, 0.25, 0.2874]]}}, "notes_on_the_results": {"notes": ["The crystal lies 29 meV per atom above another structure of this formula, one built by analogy with a form of HoCuAl₃, in space group I4mm. That structure has a formation energy of −0.487 eV per atom and 18.0 Å³ per atom, and is listed with 5 atoms in its primitive cell. On its own mesh of k-points, that structure's gap is zero in r²SCAN.", "No lower state came from starting with parallel or opposed spins.", "Its electrons could fill whole bands, but these overlap the next by at least 1.97 eV."]}, "run_times": {"relaxation_and_ground_state": ["The learned potential PET-MAD, first guess at the structure, which DFT may not use (20 atoms): 11 s on 4 vCPUs (Intel Xeon).", "r²SCAN single point, 2 runs (20 atoms): 13 s (108 k-points, light settings) and 19 s (36 k-points, spin-polarised) on 4 vCPUs.", "r²SCAN single point, 10 runs: from 5 s (20 atoms, 150 k-points, light settings) to 65 s (40 atoms, 75 k-points, spin-polarised, light settings) on 16 vCPUs, summing to 3.5 min.", "r²SCAN relaxation, 2 runs (20 atoms): 11 s (120 k-points, 5 steps) and 18 s (264 k-points, 4 steps) on 16 vCPUs (AMD EPYC).", "r²SCAN single point with band energies (20 atoms, 120 k-points, bands at 120 k-points): 18 s on 16 vCPUs (AMD EPYC).", "Together these used 71 vCPU-minutes."]}}